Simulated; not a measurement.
{"formula": "K2Be2Si6O15", "space_group": "Cmc2_1", "property": "dielectric response", "method": {"name": "r²SCAN perturbation theory, at 0 K", "program": "dft", "known_error": "In our tests against measurements, in r²SCAN, electronic permittivities of main-group and closed-shell compounds were typically 4% too high (65 crystals), and static ones under 20 were 4% off (85, mostly measured at room temperature)."}, "notes": ["The indices and the reflectance, at normal incidence, hold well below the gap and above the vibrations, and the polarisability is by Clausius and Mossotti's relation. A single permittivity is a mean over directions, and the single index and the reflectance follow from the mean electronic permittivity. The principal indices are listed lowest first, and the birefringence is their spread.", "Tensors have x along a and y in the plane of a and b, and a Born tensor is that of the atom at its site's listed position, with a row for each direction of the field. An element's sites are numbered in the structure's order.", "The listed frequencies are harmonic, at Γ and transverse, with each degenerate set given once. Stability away from Γ wasn't calculated.", "The static permittivity is for a cell that keeps its shape, so it leaves out any part from a piezoelectric strain.", "The remaining notes are on the crystal's structure and ground state.", "The gap in r²SCAN is typically 20 to 30% too narrow, by our tests."], "values": {"static_permittivity": 5.23, "electronic_permittivity": 2.34, "ionic_permittivity": 2.89, "refractive_index": 1.53, "principal_refractive_indices": [1.526, 1.528, 1.531], "birefringence": 0.005, "reflectance_below_the_gap": 0.044, "electronic_polarisability_Å3_per_formula_unit": 24.4, "static_permittivity_tensor": [[5.14, 0, 0], [0, 5.83, 0], [0, 0, 4.72]], "electronic_permittivity_tensor": [[2.34, 0, 0], [0, 2.33, 0], [0, 0, 2.33]], "born_charges_e": [{"site": "K1", "mean": 1.19, "tensor": [[1.25, 0, 0], [0, 1.07, 0.01], [0, 0.02, 1.23]]}, {"site": "K2", "mean": 1.2, "tensor": [[1.22, 0, 0], [0, 1.1, -0.02], [0, 0, 1.28]]}, {"site": "Be", "mean": 1.91, "tensor": [[1.83, 0.08, 0.01], [-0.05, 2.1, 0.17], [-0.01, 0.11, 1.81]]}, {"site": "Si1", "mean": 3.25, "tensor": [[3.17, 0, 0], [0, 3.2, -0.03], [0, -0.5, 3.37]]}, {"site": "Si2", "mean": 3.26, "tensor": [[3.11, 0, 0], [0, 3.2, -0.09], [0, -0.12, 3.47]]}, {"site": "Si3", "mean": 3.2, "tensor": [[3.36, -0.22, 0.19], [0, 3.21, -0.2], [0.13, -0.06, 3.03]]}, {"site": "Si4", "mean": 3.21, "tensor": [[3.37, -0.08, -0.24], [-0.25, 3.25, 0.05], [-0.11, -0.14, 3.01]]}, {"site": "O1", "mean": -1.72, "tensor": [[-2.84, 0, 0], [0, -1.09, -0.04], [0, -0.06, -1.23]]}, {"site": "O2", "mean": -1.75, "tensor": [[-2.92, 0, 0], [0, -1.14, 0.01], [0, 0.04, -1.19]]}, {"site": "O3", "mean": -1.73, "tensor": [[-1.48, 0, 0], [0, -1.19, 0.11], [0, 0.25, -2.51]]}, {"site": "O4", "mean": -1.74, "tensor": [[-1.5, 0, 0], [0, -1.37, 0.5], [0, 0.52, -2.34]]}, {"site": "O5", "mean": -1.66, "tensor": [[-1.02, 0, 0], [0, -2.74, -0.23], [0, -0.01, -1.23]]}, {"site": "O6", "mean": -1.73, "tensor": [[-2.0, 0.09, 0.87], [0.16, -1.17, -0.03], [0.81, 0.05, -2.03]]}, {"site": "O7", "mean": -1.71, "tensor": [[-1.98, 0.45, -0.72], [0.49, -1.3, 0.33], [-0.67, 0.33, -1.85]]}, {"site": "O8", "mean": -1.64, "tensor": [[-1.42, -0.45, 0.05], [-0.34, -2.21, 0.42], [0.04, 0.42, -1.3]]}, {"site": "O9", "mean": -1.67, "tensor": [[-1.46, 0.1, -0.02], [0.13, -2.23, 0.39], [-0.01, 0.3, -1.33]]}, {"site": "O10", "mean": -1.72, "tensor": [[-1.2, 0, -0.01], [-0.01, -2.18, -0.89], [-0.03, -0.92, -1.77]]}], "infrared_active_frequencies_cm-1": [61, 63, 66, 69, 81, 87, 99, 100, 116, 121, 124, 133, 137, 144, 149, 152, 162, 163, 166, 171, 175, 179, 185, 203, 207, 209, 216, 238, 246, 264, 273, 281, 281, 294, 311, 313, 319, 324, 330, 344, 349, 354, 357, 361, 362, 374, 384, 401, 403, 411, 419, 422, 427, 431, 435, 436, 456, 460, 467, 471, 476, 482, 485, 491, 496, 511, 517, 529, 579, 579, 596, 612, 625, 642, 652, 679, 702, 714, 731, 732, 740, 763, 767, 779, 801, 809, 811, 852, 857, 868, 874, 983, 987, 989, 997, 1028, 1030, 1035, 1042, 1044, 1050, 1066, 1088, 1096, 1102, 1115, 1120, 1123, 1136, 1139, 1159, 1162, 1170, 1208], "permittivity_that_each_adds": [0.0, 0.31, 0.04, 0.0, 0.26, 0.01, 0.02, 0.02, 0.04, 0.16, 0.01, 0.01, 0.0, 0.02, 0.05, 0.0, 0.06, 0.09, 0.0, 0.01, 0.04, 0.0, 0.0, 0.0, 0.0, 0.0, 0.01, 0.0, 0.0, 0.0, 0.01, 0.02, 0.0, 0.0, 0.0, 0.0, 0.0, 0.0, 0.01, 0.0, 0.0, 0.02, 0.07, 0.0, 0.04, 0.0, 0.01, 0.0, 0.0, 0.0, 0.02, 0.0, 0.2, 0.1, 0.01, 0.12, 0.0, 0.0, 0.0, 0.04, 0.02, 0.01, 0.05, 0.0, 0.02, 0.0, 0.01, 0.0, 0.01, 0.0, 0.02, 0.06, 0.02, 0.0, 0.01, 0.01, 0.01, 0.06, 0.02, 0.06, 0.0, 0.0, 0.0, 0.07, 0.01, 0.0, 0.0, 0.0, 0.04, 0.0, 0.0, 0.05, 0.1, 0.12, 0.01, 0.05, 0.0, 0.0, 0.12, 0.01, 0.01, 0.01, 0.01, 0.0, 0.03, 0.0, 0.0, 0.0, 0.0, 0.0, 0.01, 0.0, 0.01, 0.02], "other_optical_frequencies_cm-1": [70, 92, 112, 118, 137, 171, 180, 213, 251, 259, 271, 320, 324, 389, 395, 417, 431, 444, 501, 523, 543, 599, 709, 747, 772, 814, 983, 989, 1030, 1043, 1086, 1121, 1140], "highest_polar_longitudinal_frequency_cm-1": 1252}, "structure": {"cell": {"a": 7.474, "b": 15.52, "c": 11.454}, "sites": [["K", "4a", 0, 0.0966, 0], ["K", "4a", 0, 0.2423, 0.2774], ["Be", "8b", 0.1532, 0.382, 0.6431], ["Si", "4a", 0, 0.3511, 0.8813], ["Si", "4a", 0, 0.4526, 0.419], ["Si", "8b", 0.2065, 0.0558, 0.7256], ["Si", "8b", 0.2112, 0.2111, 0.5495], ["O", "4a", 0, 0.0746, 0.7657], ["O", "4a", 0, 0.2037, 0.5131], ["O", "4a", 0, 0.3567, 0.7421], ["O", "4a", 0, 0.4025, 0.5406], ["O", "4a", 0, 0.4452, 0.9406], ["O", "8b", 0.1777, 0.425, 0.3449], ["O", "8b", 0.18, 0.3012, 0.9259], ["O", "8b", 0.2276, 0.0378, 0.174], ["O", "8b", 0.2325, 0.2001, 0.1073], ["O", "8b", 0.2359, 0.3681, 0.1353]], "relaxed_in": "r²SCAN", "starting_structure": "a measured one from the Crystallography Open Database"}, "ground_state": {"method": "r²SCAN", "program": "dft", "energy_above_hull_meV_per_atom": 0, "magnetic_order": "none"}, "notes_on_the_results": {"notes": ["Of the 2.89 that the ions add to the mean permittivity, 0.31 comes from the vibration at 63 cm⁻¹ (kinetic energy 79% K and 16% O) and 0.26 from that at 81 cm⁻¹ (51% K, 38% O and 11% Si). The polar vibrations' mean frequency, weighted by what each adds and taken over inverse squares, is 134 cm⁻¹.", "The lowest optical vibration's kinetic energy is 93% K, and the highest one's 69% O and 28% Si."]}, "run_times": {"this_property": ["r²SCAN DFPT Γ-point phonons, permittivity and Born charges with their ground state (50 atoms, 18 k-points, further k-points of its own for the field's response): 8.2 min on 16 vCPUs (Intel Xeon)."]}}